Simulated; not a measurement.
{"material": "Fd-3m MgCu₂(100) on I4/mmm TiAl₃(001)", "family": "joints between two conductors", "design": {"substrate": "TiAl3", "film": "MgCu2", "fit": 1}, "method": "One abrupt interface between two stoichiometric slabs in vacuum, at 0 K, with the film strained to the substrate. Indices are on the axes of each space group's standard setting. Each crystal was relaxed beforehand in r²SCAN+rVV10 in VASP. The learned potential PET-MAD ranked its faces and endings, and with D3 chose the arrangement, and but for magnetic metals and some other magnets set the film's thinning and inner displacements and each slab's far face, which DFT holds as they are. r²SCAN+rVV10 in our DFT code (PAW, 480 eV, dipole correction) relaxed up to 6 Å on each side of the interface, and the same atoms of each slab alone, for up to three pairs of endings. The values are those of the pair with the highest work of separation less the cost of its two cuts, which is the potential's less what the bare slabs gain in DFT.", "check_against_measurements": {"summary": "The works were compared with published values for 30 pairs. The 6 pairs of solid elements, whose values rest on estimated surface energies, were 0.27 J/m² off (root mean square), but the 24 of a metal on a carbide, nitride or boride, mostly measured as liquid drops and then raised by 28% (the median by which the solid metals' calculated surface energies exceed their liquids' measured surface tensions), were 1.3 J/m² too high on average, and their differences hardly beat predicting none (1.15 against 1.26 J/m²). The work functions of 41 faces, nearly all of elements, were 0.31 eV off, and 0.11 eV too low on average. Works between other compounds, and the distance, are unchecked. About a fifth of the library was added after this comparison: most of its magnets, ordered alloys and semimetals, every crystal of over 24 atoms, and those with Pr, Nd or a noble gas.", "properties": {"work of separation": {"bar": "missed, with an error in a change of 1.18 J/m², against a bar of 0.45 and 1.44 for predicting no change", "least_change_taken_as_resolved": "1.45 J/m²"}, "contact potential": {"bar": "missed, with an error in a change of 0.41 eV, against a bar of 0.30 and 0.82 for predicting no change", "least_change_taken_as_resolved": "0.45 eV"}}}, "warnings": ["Nothing tests how far the two crystals would react in time, or whether this interface could be grown. Other faces, endings or oxygen contents can give very different values."], "caution": "Some of these results are doubtful; see the notes after them.", "substrate": {"formula": "TiAl3", "space_group": "I4/mmm", "lattice_lengths_A": [3.816, 3.816, 8.548], "face": "(001)", "cells_in_the_ending": 1, "outer_planes_before_relaxing": "TiAl, Al₂ at 2.1 Å", "on_the_relaxed_bare_face": "each element's outermost atom lies at a depth of 0.0 Å for Al and 0.1 Å for Ti", "bare_work_function_eV": 4.34}, "film": {"formula": "MgCu2", "space_group": "Fd-3m", "lattice_lengths_A": [6.94, 6.94, 6.94], "face": "(100)", "cells_in_the_ending": 1, "outer_planes_before_relaxing": "Cu₂, Mg at 0.9 Å, Cu₂ at 1.7 Å, Mg at 2.6 Å", "on_the_relaxed_bare_face": "each element's outermost atom lies at a depth of 0.0 Å for Cu and 0.6 Å for Mg", "note": "The lattice lengths are the unstrained crystal's, and the bare levels the strained film's.", "bare_work_function_eV": 4.33}, "fit": "5 cells of MgCu₂(100) on 8 of TiAl₃(001), with [031] along [110], in 116.5 Å² and 201 atoms; the film is strained by −1.6% and −1.6% in the plane and +1.7% along its normal", "values": {"work_of_separation_J_per_m2": 2.92, "shortest_distance_across_A": 2.35, "contact_potential_eV": -0.01}, "standard_errors": {"work_of_separation_J_per_m2": 0.08, "contact_potential_eV": 0.05}, "definitions": {"work_of_separation_J_per_m2": "The energy to part the interface into two relaxed slabs, with the film still strained.", "shortest_distance_across_A": "The shortest distance between an atom of the substrate and one of the film.", "contact_potential_eV": "The film's work function less the substrate's, on the bare faces that join.", "standard_errors": "Rough allowances for tied endings, a field in a slab, charge in r²SCAN's bands or a semimetal's gap on the k-mesh. They aren't statistical, and leave out the method's own error."}, "search": ["the learned potential PET-MAD, with D3's dispersion, relaxed 32 placings of 4 pairs of endings, and has a work of separation of 3.12 J/m² for this one", "TiAl₃ ends, before relaxing and in one cell of its face, in TiAl, Al₂ at 2.1 Å", "MgCu₂ ends, before relaxing and in one cell of its face, in Cu₂, Mg at 0.9 Å, Cu₂ at 1.7 Å, Mg at 2.6 Å"], "other_endings": ["in the same DFT with TiAl₃ ending in Al₂, TiAl at 2.1 Å, which ranks 0.15 J/m² behind: contact potential +0.10 eV and work of separation 2.77 J/m², with a bare work function of 4.23 eV for TiAl₃ and Cu–Al nearest across (its joined cell's furthest atom, of Cu, moved 0.69 Å)", "in the same DFT with MgCu₂ ending in Mg, Cu₂ at 0.9 Å, Mg at 1.7 Å, Cu₂ at 2.6 Å, which ranks 0.46 J/m² behind: contact potential −0.63 eV and work of separation 2.46 J/m², with a bare work function of 3.71 eV for MgCu₂ and Cu–Al nearest across (its joined cell's furthest atom, of Mg, moved 0.57 Å)", "another pair of endings ties with the first, in this ranking or in the potential's alone, so its values could have come first"], "bonding": "shortest distance across 2.35 Å (Cu–Al, the film's atom first); contacts within 1.17 times their covalent radii and 0.7 Å of both atoms' shortest: Cu–Al 12.0 per nm² at 2.35–2.85 Å, Cu–Ti 14.6 per nm² at 2.38–3.05 Å, Mg–Al 2.6 per nm² at 2.83–3.06 Å, Mg–Ti 3.4 per nm² at 2.92–3.08 Å", "structure": {"cell_A": [[7.631, 7.631, 0.0], [-7.631, 7.631, 0.0], [0.0, 0.0, 38.4]], "symbols": "Al Al Ti Al Al Al Ti Al Al Al Ti Al Al Al Ti Al Al Al Ti Al Al Al Ti Al Al Al Ti Al Al Al Ti Al Al Al Ti Al Al Al Ti Al Al Al Ti Al Al Al Ti Al Al Al Ti Al Al Al Ti Al Al Al Ti Al Al Al Ti Al Al Al Ti Al Al Al Ti Al Al Al Ti Al Al Al Ti Al Al Al Ti Al Al Al Ti Al Al Al Ti Al Al Al Ti Al Mg Cu Cu Mg Cu Cu Mg Cu Cu Mg Cu Cu Mg Cu Cu Mg Cu Cu Mg Cu Cu Mg Cu Cu Mg Cu Cu Mg Cu Cu Mg Cu Cu Mg Cu Cu Mg Cu Cu Mg Cu Cu Mg Cu Cu Mg Cu Cu Mg Cu Cu Mg Cu Cu Mg Cu Cu Mg Cu Cu Mg Cu Cu Mg Cu Cu Mg Cu Cu Mg Cu Cu Mg Cu Cu Mg Cu Cu Mg Cu Cu Mg Cu Cu Mg Cu Cu Mg Cu Cu Mg Cu Cu Mg Cu Cu Mg Cu Cu Mg Cu Cu Mg Cu Cu", "substrate_atoms": 96, "positions_from_the_learned_potential_A": [[-1.91, 7.63, 7.37], [0.0, 5.72, 7.38], [0.0, 7.63, 9.41], [-1.91, 5.72, 9.47], [-0.0, 5.72, 11.56], [-1.91, 7.63, 11.56], [-1.92, 5.74, 13.68], [-0.0, 7.63, 13.68], [-1.94, 7.62, 15.82], [-0.01, 5.75, 15.79], [3.75, 11.34, 17.87], [-2.11, 5.72, 17.9], [-1.91, 11.45, 7.37], [0.0, 9.54, 7.38], [0.0, 11.45, 9.41], [-1.91, 9.54, 9.47], [-0.0, 9.54, 11.56], [-1.91, 11.45, 11.56], [-1.91, 9.54, 13.68], [0.01, 11.43, 13.67], [-1.89, 11.42, 15.8], [0.03, 9.5, 15.81], [-3.94, 7.73, 18.07], [-1.85, 9.51, 17.71], [1.91, 3.82, 7.37], [-3.82, 9.54, 7.38], [-3.81, 11.45, 9.41], [1.91, 1.91, 9.47], [-3.82, 9.54, 11.56], [1.91, 3.82, 11.56], [1.9, 1.92, 13.68], [-3.82, 11.44, 13.68], [1.91, 3.86, 15.8], [-3.83, 9.55, 15.81], [0.02, 15.24, 17.9], [1.78, 1.98, 17.72], [1.91, 7.63, 7.37], [3.82, 5.72, 7.38], [3.82, 7.63, 9.41], [1.91, 5.72, 9.47], [3.82, 5.72, 11.56], [1.91, 7.63, 11.56], [1.92, 5.73, 13.68], [3.83, 7.63, 13.7], [1.93, 7.63, 15.83], [3.84, 5.73, 15.81], [-0.0, 4.02, 17.9], [2.04, 5.81, 17.88], [1.91, 11.45, 7.37], [3.82, 9.54, 7.38], [3.82, 11.45, 9.41], [1.91, 9.54, 9.47], [3.82, 9.54, 11.56], [1.91, 11.45, 11.56], [1.91, 9.52, 13.68], [3.82, 11.44, 13.69], [1.9, 11.39, 15.79], [3.85, 9.52, 15.83], [-0.06, 7.47, 18.01], [1.85, 9.44, 18.05], [-5.73, 7.63, 7.37], [-3.82, 5.72, 7.38], [-3.81, 7.63, 9.41], [1.91, 13.35, 9.47], [-3.82, 5.72, 11.56], [-5.72, 7.63, 11.56], [1.91, 13.35, 13.67], [-3.83, 7.64, 13.67], [-5.74, 7.66, 15.79], [-3.82, 5.72, 15.76], [0.07, 11.42, 17.95], [-5.7, 5.72, 17.67], [5.72, 7.63, 7.37], [0.0, 13.36, 7.38], [0.0, 15.26, 9.41], [5.72, 5.72, 9.47], [-0.0, 13.35, 11.56], [5.72, 7.63, 11.56], [-1.9, 13.34, 13.68], [7.63, 7.63, 13.68], [5.75, 7.65, 15.82], [0.0, 13.34, 15.76], [-3.79, 11.39, 18.03], [-1.87, 13.29, 17.77], [-1.91, 3.82, 7.37], [0.0, 1.91, 7.38], [0.0, 3.81, 9.41], [5.72, 9.54, 9.47], [-0.0, 1.91, 11.56], [-1.91, 3.82, 11.56], [-1.9, 1.91, 13.68], [-0.01, 3.83, 13.69], [-1.92, 3.82, 15.82], [-0.06, 1.95, 15.81], [3.96, 7.71, 18.01], [-1.79, 1.97, 18.33], [5.14, 6.78, 31.03], [-5.94, 7.93, 30.24], [-0.57, 1.06, 30.24], [-0.2, 13.65, 29.34], [4.76, 5.64, 28.49], [5.52, 7.93, 28.5], [0.56, 0.68, 27.6], [6.28, 6.4, 26.75], [0.95, 13.27, 26.74], [5.9, 9.07, 25.86], [0.18, 14.79, 25.01], [-0.58, 12.51, 25.01], [5.14, 6.8, 24.19], [-5.9, 7.94, 23.3], [-0.6, 1.04, 23.25], [-0.19, 13.64, 22.45], [4.83, 5.76, 21.76], [5.41, 8.03, 21.49], [-6.88, 8.15, 20.74], [6.28, 6.64, 19.87], [0.86, 13.33, 19.79], [2.08, 12.89, 31.03], [-1.36, 6.41, 30.24], [-3.62, 7.16, 30.24], [-3.26, 4.49, 29.34], [1.7, 11.74, 28.49], [-5.16, 6.4, 28.5], [-2.49, 6.78, 27.6], [-4.4, 4.87, 26.75], [-2.1, 4.11, 26.74], [-4.78, 7.54, 25.86], [-2.87, 5.64, 25.01], [4.0, 10.98, 25.01], [2.1, 12.87, 24.14], [-1.33, 6.43, 23.21], [-3.61, 7.15, 23.29], [-3.29, 4.52, 22.31], [1.71, 11.7, 21.34], [-5.18, 6.38, 21.62], [-2.31, 6.87, 20.55], [-4.28, 5.3, 19.72], [-2.09, 4.06, 19.74], [-4.02, 9.84, 31.03], [0.16, 10.98, 30.24], [-2.09, 11.74, 30.24], [-1.73, 9.07, 29.34], [-4.4, 8.69, 28.49], [-3.63, 10.98, 28.5], [-0.96, 11.36, 27.6], [-2.87, 9.45, 26.75], [-0.58, 8.69, 26.74], [4.38, 4.49, 25.86], [-1.35, 10.22, 25.01], [-2.11, 7.93, 25.01], [-3.99, 9.83, 24.12], [0.2, 10.99, 23.2], [-2.12, 11.71, 23.29], [-1.66, 9.14, 22.36], [-4.28, 8.66, 21.55], [-3.67, 11.12, 21.44], [-1.21, 11.62, 20.57], [-2.76, 9.47, 19.87], [-0.28, 9.27, 19.7], [0.56, 8.31, 31.03], [4.74, 9.46, 30.24], [2.48, 10.21, 30.24], [2.85, 7.54, 29.34], [0.18, 7.16, 28.49], [0.94, 9.45, 28.5], [3.61, 9.83, 27.6], [1.71, 7.93, 26.75], [4.0, 7.16, 26.74], [1.33, 10.6, 25.86], [3.23, 8.69, 25.01], [2.47, 6.4, 25.01], [0.58, 8.3, 24.12], [4.73, 9.43, 23.31], [2.49, 10.26, 23.25], [2.85, 7.48, 22.36], [0.19, 7.17, 21.39], [1.1, 9.36, 21.57], [3.61, 9.81, 20.46], [1.97, 7.65, 19.77], [3.96, 5.8, 19.62], [-0.97, 3.73, 31.03], [3.22, 4.88, 30.24], [0.96, 5.64, 30.24], [1.32, 2.97, 29.34], [-1.35, 2.58, 28.49], [-0.58, 4.88, 28.5], [2.09, 5.25, 27.6], [0.18, 3.35, 26.75], [2.47, 2.58, 26.74], [-0.2, 6.02, 25.86], [1.71, 4.11, 25.01], [0.94, 1.82, 25.01], [-0.99, 3.75, 24.14], [3.21, 4.86, 23.28], [0.93, 5.64, 23.22], [1.32, 2.9, 22.46], [-1.46, 2.64, 21.65], [-0.62, 4.85, 21.49], [1.74, 5.04, 20.56], [0.1, 2.8, 19.95], [2.44, 2.48, 19.89]], "relaxed_positions_A": [[-1.91, 7.63, 7.37], [0.0, 5.72, 7.38], [0.0, 7.63, 9.41], [-1.91, 5.72, 9.47], [-0.0, 5.72, 11.56], [-1.91, 7.63, 11.56], [-1.91, 5.73, 13.67], [0.0, 7.62, 13.69], [-1.94, 7.61, 15.8], [-0.01, 5.74, 15.79], [3.8, 11.3, 17.88], [-2.08, 5.71, 17.9], [-1.91, 11.45, 7.37], [0.0, 9.54, 7.38], [0.0, 11.45, 9.41], [-1.91, 9.54, 9.47], [-0.0, 9.54, 11.56], [-1.91, 11.45, 11.56], [-1.91, 9.53, 13.68], [0.01, 11.43, 13.68], [-1.9, 11.42, 15.79], [0.02, 9.5, 15.8], [-3.92, 7.72, 18.08], [-1.85, 9.51, 17.74], [1.91, 3.82, 7.37], [-3.82, 9.54, 7.38], [-3.81, 11.45, 9.41], [1.91, 1.91, 9.47], [-3.82, 9.54, 11.56], [1.91, 3.82, 11.56], [1.91, 1.91, 13.68], [-3.81, 11.44, 13.69], [1.92, 3.86, 15.79], [-3.83, 9.54, 15.8], [0.03, 15.22, 17.91], [1.8, 1.95, 17.74], [1.91, 7.63, 7.37], [3.82, 5.72, 7.38], [3.82, 7.63, 9.41], [1.91, 5.72, 9.47], [3.82, 5.72, 11.56], [1.91, 7.63, 11.56], [1.92, 5.72, 13.68], [3.83, 7.63, 13.7], [1.93, 7.62, 15.81], [3.84, 5.73, 15.79], [0.01, 3.98, 17.91], [2.03, 5.81, 17.9], [1.91, 11.45, 7.37], [3.82, 9.54, 7.38], [3.82, 11.45, 9.41], [1.91, 9.54, 9.47], [3.82, 9.54, 11.56], [1.91, 11.45, 11.56], [1.91, 9.52, 13.68], [3.82, 11.43, 13.69], [1.91, 11.38, 15.79], [3.84, 9.51, 15.81], [-0.06, 7.48, 17.99], [1.86, 9.43, 18.02], [-5.73, 7.63, 7.37], [-3.82, 5.72, 7.38], [-3.81, 7.63, 9.41], [1.91, 13.35, 9.47], [-3.82, 5.72, 11.56], [-5.72, 7.63, 11.56], [1.91, 13.35, 13.67], [-3.82, 7.63, 13.68], [-5.73, 7.64, 15.78], [-3.81, 5.71, 15.76], [0.08, 11.41, 17.98], [-5.67, 5.69, 17.7], [5.72, 7.63, 7.37], [0.0, 13.36, 7.38], [0.0, 15.26, 9.41], [5.72, 5.72, 9.47], [-0.0, 13.35, 11.56], [5.72, 7.63, 11.56], [-1.9, 13.34, 13.67], [7.63, 7.63, 13.69], [5.75, 7.64, 15.82], [0.01, 13.33, 15.77], [-3.8, 11.4, 18.04], [-1.86, 13.28, 17.78], [-1.91, 3.82, 7.37], [0.0, 1.91, 7.38], [0.0, 3.81, 9.41], [5.72, 9.54, 9.47], [-0.0, 1.91, 11.56], [-1.91, 3.82, 11.56], [-1.9, 1.9, 13.68], [-0.0, 3.82, 13.7], [-1.92, 3.8, 15.81], [-0.04, 1.93, 15.81], [3.97, 7.73, 18.01], [-1.75, 1.93, 18.47], [5.12, 6.81, 31.13], [-5.96, 7.96, 30.34], [-0.58, 1.08, 30.34], [-0.22, 13.67, 29.44], [4.74, 5.66, 28.6], [5.51, 7.95, 28.6], [0.55, 0.7, 27.71], [6.27, 6.42, 26.85], [0.93, 13.29, 26.85], [5.89, 9.1, 25.97], [0.16, 14.82, 25.11], [-0.6, 12.53, 25.11], [5.12, 6.82, 24.24], [-5.93, 7.96, 23.37], [-0.62, 1.06, 23.33], [-0.21, 13.67, 22.48], [4.79, 5.76, 21.79], [5.41, 8.02, 21.58], [-6.92, 8.22, 20.74], [6.26, 6.69, 19.88], [0.85, 13.36, 19.83], [2.07, 12.91, 31.13], [-1.38, 6.43, 30.34], [-3.64, 7.19, 30.34], [-3.27, 4.52, 29.44], [1.69, 11.77, 28.6], [-5.18, 6.43, 28.6], [-2.51, 6.81, 27.71], [-4.42, 4.9, 26.85], [-2.12, 4.14, 26.85], [-4.8, 7.57, 25.97], [-2.89, 5.66, 25.11], [3.98, 11.0, 25.11], [2.09, 12.89, 24.19], [-1.35, 6.46, 23.29], [-3.63, 7.18, 23.36], [-3.3, 4.54, 22.37], [1.68, 11.75, 21.44], [-5.17, 6.43, 21.65], [-2.32, 6.87, 20.58], [-4.33, 5.22, 19.78], [-2.1, 4.09, 19.8], [-4.04, 9.86, 31.13], [0.15, 11.01, 30.34], [-2.11, 11.77, 30.34], [-1.75, 9.1, 29.44], [-4.42, 8.71, 28.6], [-3.65, 11.01, 28.6], [-0.98, 11.38, 27.71], [-2.89, 9.48, 26.85], [-0.59, 8.71, 26.85], [4.36, 4.52, 25.97], [-1.36, 10.24, 25.11], [-2.12, 7.95, 25.11], [-4.0, 9.86, 24.2], [0.18, 11.01, 23.28], [-2.13, 11.74, 23.37], [-1.68, 9.16, 22.41], [-4.32, 8.72, 21.64], [-3.67, 11.11, 21.53], [-1.23, 11.63, 20.57], [-2.82, 9.48, 19.89], [-0.37, 9.18, 19.78], [0.54, 8.33, 31.13], [4.73, 9.48, 30.34], [2.47, 10.24, 30.34], [2.83, 7.57, 29.44], [0.16, 7.19, 28.6], [0.93, 9.48, 28.6], [3.6, 9.86, 27.71], [1.69, 7.95, 26.85], [3.98, 7.19, 26.85], [1.31, 10.62, 25.97], [3.22, 8.71, 25.11], [2.45, 6.43, 25.11], [0.56, 8.32, 24.19], [4.71, 9.46, 23.37], [2.47, 10.26, 23.31], [2.84, 7.51, 22.41], [0.18, 7.19, 21.47], [1.06, 9.41, 21.61], [3.57, 9.85, 20.52], [1.92, 7.69, 19.8], [3.96, 5.82, 19.63], [-0.98, 3.76, 31.13], [3.2, 4.9, 30.34], [0.94, 5.66, 30.34], [1.31, 2.99, 29.44], [-1.37, 2.61, 28.6], [-0.6, 4.9, 28.6], [2.07, 5.28, 27.71], [0.16, 3.37, 26.85], [2.46, 2.61, 26.85], [-0.22, 6.04, 25.97], [1.69, 4.14, 25.11], [0.93, 1.85, 25.11], [-1.0, 3.77, 24.21], [3.2, 4.89, 23.36], [0.93, 5.66, 23.31], [1.31, 2.93, 22.54], [-1.48, 2.65, 21.7], [-0.62, 4.87, 21.59], [1.75, 5.08, 20.61], [0.13, 2.96, 20.06], [2.45, 2.54, 19.92]], "largest_force_eV_per_A": 0.032}, "notes_on_the_results": {"warnings": ["The joined cell has rearranged, moving an atom of Cu in MgCu₂ by 1.4 Å, and another search could end elsewhere."]}, "run_times": ["structure search with the learned potential PET-MAD and D3 (201 atoms): 371 s on 16 vCPUs (Intel Xeon).", "r²SCAN+rVV10 relaxation of a slab in our DFT code, 7 runs (96 to 201 atoms): 102 to 876 s each on 16 vCPUs (Intel Xeon).", "r²SCAN+rVV10 single point of a slab in our DFT code, 3 runs (201 atoms): 655 to 816 s each on 60 vCPUs (AMD EPYC, Intel Xeon).", "r²SCAN+rVV10 single point of a slab in our DFT code, 4 runs (96 to 105 atoms): 75 to 495 s each on 16 vCPUs (Intel Xeon)."]}